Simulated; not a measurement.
{"formula": "Ba2Pd2Al", "space_group": "R-3m", "property": "magnetic moments under pressure", "method": {"name": "r²SCAN+rVV10, from cells of slightly less and more volume with the shape and atoms relaxed, at 0 K", "program": "dft", "known_error": "In our tests of r²SCAN on three strongly magnetic metals, the net moment's fall with pressure was within 12% of the measured one in two of them, but three times too small in YFe₂, and in 29 crystals whose d ln m/d ln V was 1 or more, another meta-GGA found no magnetic order in half, and typically differed by a factor of two in the rest."}, "caution": "Some of these results are doubtful; see the notes after them.", "values": {"log_moment_slope_with_log_volume": -1.74, "hydrostatic_bulk_modulus_GPa": 21.4}, "structure": {"cell": {"a": 4.378, "c": 28.792}, "sites": [["Ba", "6c", 0, 0, 0.4268], ["Pd", "6c", 0, 0, 0.3124], ["Al", "3a", 0, 0, 0]], "relaxed_in": "r²SCAN+rVV10", "starting_structure": "a calculated one from the Alexandria database"}, "ground_state": {"method": "r²SCAN+rVV10", "program": "dft", "energy_above_hull_meV_per_atom": 11, "magnetic_order": "ferromagnetic", "kind_of_order_is_decided_in_this_method": false}, "notes_on_the_results": {"notes": ["With 2% less and more volume (steps of 0.02 in ln V), and the shape and atoms relaxed, in the same magnetic order, the pressure changes by +0.46 and −0.40 GPa, which is a bulk modulus of 21.4 GPa. Each 1% of volume changes a by 0.21% and c by 0.57%.", "The integral of the spin density's size, which is 0.16 μB per atom, changes by +3.31% when squeezed and by −3.64% when stretched, so d ln m/d ln V is −1.74. The net moment changes by +0.036 and −0.038 μB per formula unit.", "In this method a strain lowers the structure's energy, so it is mechanically unstable, and these results are for it with its symmetry kept.", "The remaining notes are on the crystal's structure and ground state.", "The crystal's strongest bonds, judged by their lengths, formed layers before its relaxation, and now form a three-dimensional network.", "The magnetic order is undecided, since no order with opposed spins was tried. DFT often gives a metal weak moments that the real one lacks, so this one's may not be real."]}, "run_times": {"this_property": ["r²SCAN+rVV10 relaxation in a fixed cell, 5 runs (5 atoms, 722 k-points, spin-polarised): from 12 s (2 steps) to 17 s (3 steps) on 16 vCPUs (AMD EPYC), summing to 74 s."]}}